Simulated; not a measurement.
{"formula": "Zn4(P2S6)3", "space_group": "C2/m", "property": "band gap under pressure", "method": {"name": "r²SCAN+rVV10, from cells of slightly less and more volume with the shape and atoms relaxed, at 0 K", "program": "dft", "known_error": "In our tests of r²SCAN on nine mostly stiff crystals without moments, the gap's dE/d ln V was on average 1.0 eV from the measured one and its dE/dP 7 meV per GPa, though a soft crystal's error per GPa can be many times that."}, "notes": ["Its molecules, chains or layers are only weakly bound to one another, so the modulus, and any slope per GPa, is rough.", "The remaining notes are on the crystal's structure and ground state.", "The gap in r²SCAN+rVV10 is typically 20 to 30% too narrow, by our tests."], "structure": {"cell": {"a": 18.169, "b": 10.608, "c": 6.531, "beta": 95.74}, "sites": [["Zn", "8j", 0.1255, 0.1738, 0.1751], ["P", "4i", 0.0241, 0, 0.8495], ["P", "4i", 0.2805, 0, 0.1228], ["P", "4i", 0.3751, 0, 0.7923], ["S", "4i", 0.0733, 0, 0.3441], ["S", "4i", 0.2583, 0, 0.7954], ["S", "4i", 0.3966, 0, 0.119], ["S", "8j", 0.0804, 0.1621, 0.829], ["S", "8j", 0.0842, 0.3498, 0.3419], ["S", "8j", 0.2474, 0.3383, 0.7469]], "relaxed_in": "r²SCAN+rVV10", "starting_structure": "a measured one from the Crystallography Open Database"}, "values": {"gap_slope_with_pressure_meV_per_GPa": -69.5, "gap_slope_with_log_volume_eV": 1.25, "least_direct_gap_slope_with_log_volume_eV": 1.13, "hydrostatic_bulk_modulus_GPa": 17.9}, "ground_state": {"method": "r²SCAN+rVV10", "program": "dft", "energy_above_hull_meV_per_atom": 0, "band_gap_eV": 1.97, "magnetic_order": "none"}, "notes_on_the_results": {"notes": ["With 2% less and more volume (steps of 0.02 in ln V), and the shape and atoms relaxed, the pressure changes by +0.39 and −0.33 GPa, which is a bulk modulus of 17.9 GPa. Each 1% of volume changes a by 0.33%, b by 0.16% and c by 0.51%, and the angles too.", "The r²SCAN+rVV10 gap changes by −24 meV when squeezed and by +26 meV when stretched, so dE/d ln V is 1.25 eV and dE/dP is −69.5 meV per GPa.", "The least direct gap changes by −22 meV when squeezed and by +23 meV when stretched, so its dE/d ln V is 1.13 eV and its dE/dP is −63.3 meV per GPa."]}, "run_times": {"this_property": ["r²SCAN+rVV10 relaxation in a fixed cell, 9 runs (28 atoms, 64 k-points): from 11 s (1 step) to 42 s (6 steps) on 16 vCPUs, summing to 4.2 min.", "r²SCAN+rVV10 single point with band energies, 3 runs (28 atoms): from 9 s (18 k-points, bands at 23 k-points) to 15 s (24 k-points, bands at 41 k-points) on 16 vCPUs (AMD EPYC), summing to 38 s.", "Together these used 78 vCPU-minutes."]}}